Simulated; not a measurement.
{"formula": "PdCu3Au3", "space_group": "R-3", "property": "plasma frequency and Fermi velocity", "method": {"name": "r²SCAN", "program": "The DFT code and BoltzTraP2 26.3.1", "known_error": "In our tests on 28 metals, its plasma frequencies missed the measured ones by 13% in the median and were mostly too high, most of all in the magnets Fe and FeSn, at 1.7 and 2.6 times the measured."}, "notes": ["BoltzTraP2 interpolated the bands from 3658 irreducible k-points. The sums over the Fermi surface are at 300 K, without spin–orbit coupling. The plasma frequency is Drude's, unscreened. All electrons are taken to have one mean free path λ, which isn't calculated. Correlations that make electrons heavier are left out."], "structure": {"cell": {"a": 7.288, "c": 13.394}, "sites": [["Pd", "6c", 0, 0, 0.2401], ["Cu", "18f", 0.0481, 0.2294, 0.9187], ["Au", "18f", 0.0304, 0.243, 0.4148]], "relaxed_in": "r²SCAN", "starting_structure": "a calculated one from the Alexandria database"}, "values": {"plasma_frequency_eV": 6.83, "rms_fermi_velocity_1e5_m_per_s": 9.32, "resistivity_times_mean_free_path_1e-16_ohm_m2": 10.2, "lowest_plasma_frequency_eV": 6.77, "highest_plasma_frequency_eV": 6.94, "resistivity_times_mean_free_path_along_best_axis_1e-16_ohm_m2": 9.85, "resistivity_times_mean_free_path_along_worst_axis_1e-16_ohm_m2": 10.3}, "ground_state": {"method": "r²SCAN", "program": "dft", "energy_above_hull_meV_per_atom": 35, "magnetic_order": "none"}, "notes_on_the_results": {"notes": ["The plasma frequency is 6.77 eV in the ab plane and 6.94 along c, with a root mean square of 6.83. On their own k-mesh, these sums have 0.30 states per eV and atom at the Fermi level.", "The resistivity times λ is 10.3 × 10⁻¹⁶ Ω m² in the ab plane and 9.85 along c, with a harmonic mean of 10.2."]}, "run_times": {"this_property": ["r²SCAN single point with band energies, 16 runs (14 atoms, 256 k-points): from 23 s (bands at 70 k-points) to 2.0 min (bands at 610 k-points) on 16 vCPUs (Intel Xeon), summing to 18 min.", "BoltzTraP2, band interpolation and Boltzmann transport, 4 runs (14 atoms): from 9 s (6 bands, 70 irreducible k-points) to 20 s (8 bands, 1,551 irreducible k-points) on 4 vCPUs (Intel Xeon), summing to 55 s.", "BoltzTraP2, band interpolation and Boltzmann transport (14 atoms, 8 bands, 3,658 irreducible k-points): 48 s on 32 vCPUs (AMD EPYC).", "Together these used 5.3 vCPU-hours."]}}